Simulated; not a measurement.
{"formula": "TeO3", "space_group": "R-3c", "property": "lattice thermal conductivity", "of": {"temperature_K": 300}, "method": {"name": "the phonons' Boltzmann equation with three-phonon, four-phonon and isotope scattering, and wave-like tunnelling between branches, on forces from r²SCAN", "program": "The DFT code, phono3py 4.13 and FourPhonon 1.3, with our own scripts for the force constants", "known_error": "In our test of r²SCAN near 300 K on 44 crystals that are bonded in three dimensions, it lay typically 13% above single crystals' measured values and 50% above polycrystals', and one in ten was off by a factor of 2."}, "notes": ["The conductivity is a mean over directions, for the perfect lattice as it is at 0 K, whether or not that survives to this temperature.", "The force constants were fitted to the forces in 108 randomly displaced supercells, with Born charges found by perturbation theory with r²SCAN.", "The strongest bonds set the cubic forces' share, which says little of a loosely held atom.", "The carriers' medians are weighted by the heat that each mode carries, and that of the free path needn't be the product of the other two. These medians follow whichever modes still carry the heat, so more scattering can raise them.", "Branches are counted from the lowest at each wavevector.", "The phonons' mesh has 1,089 wavevectors, and a listed mode's share of the heat is that of all its equivalent wavevectors together. The modes nearest Γ also stand for the longer waves that the mesh misses, so their shares, and those of the lowest frequencies, depend on the mesh.", "Tunnelling between branches is in the conductivity, and is left out of the shares of the heat and of the medians. Tunnelling isn't calculated again for any figure in grains, with one isotope or without four-phonon scattering.", "The grains' walls are taken to scatter every phonon.", "Wavevectors q are in the reciprocal axes of the conventional cell.", "The values leave out spin–orbit coupling.", "The remaining notes are on the crystal's structure and ground state.", "The gap in r²SCAN is typically 20 to 30% too narrow, by our tests."], "structure": {"cell": {"a": 4.945, "c": 13.079}, "sites": [["Te", "6b", 0, 0, 0], ["O", "18e", 0.3644, 0, 0.25]], "relaxed_in": "r²SCAN", "starting_structure": "a measured one from the Crystallography Open Database"}, "values": {"conductivity_W_per_m_K": 60, "conductivity_by_axis_W_per_m_K": {"a": 51, "b": 51, "c": 79}, "isotopically_pure_conductivity_W_per_m_K": 62, "conductivity_in_100_nm_grains_W_per_m_K": 28, "lattice_thermal_diffusivity_mm2_per_s": 23, "isochoric_heat_capacity_MJ_per_m3_K": 2.56, "heat_carriers": {"median_free_path_nm": 100, "median_speed_km_per_s": 4.9, "median_lifetime_ps": 21, "percent_of_heat_capacity_that_carries_half_the_heat": 3.0}, "frequency_below_which_heat_is_carried_cm-1": {"50%": 107, "90%": 179}, "percent_of_heat_by_frequency_cm-1": {"0 to 50": 18, "50 to 75": 14, "75 to 100": 15, "100 to 125": 18, "125 to 150": 16, "150 to 175": 10, "175 to 200": 3, "200 to 225": 2, "225 to 250": 2, "over 250": 4}, "percent_of_heat_by_branch": {"1": 37, "2": 33, "3": 22, "4": 2, "5": 1, "6": 1, "7 to 24": 5}, "modes_that_carry_the_most_heat": [{"branch": 1, "at": "q = (1/11, 0, 0)", "equivalent_wavevectors": 6, "frequency_cm-1": 31, "speed_km_per_s": 5.7, "lifetime_ps": 200, "percent_of_heat": 4.4}, {"branch": 3, "at": "q = (1/11, 0, 0)", "equivalent_wavevectors": 6, "frequency_cm-1": 47, "speed_km_per_s": 7.9, "lifetime_ps": 64, "percent_of_heat": 2.6}, {"branch": 2, "at": "q = (1/11, 0, 0)", "equivalent_wavevectors": 6, "frequency_cm-1": 31, "speed_km_per_s": 5.3, "lifetime_ps": 140, "percent_of_heat": 2.6}, {"branch": 2, "at": "q = (0, 1/11, 1/3)", "equivalent_wavevectors": 6, "frequency_cm-1": 42, "speed_km_per_s": 5.0, "lifetime_ps": 150, "percent_of_heat": 2.5}, {"branch": 1, "at": "q = (1/11, 1/11, 1/3)", "equivalent_wavevectors": 12, "frequency_cm-1": 51, "speed_km_per_s": 4.6, "lifetime_ps": 85, "percent_of_heat": 1.9}, {"branch": 3, "at": "q = (0, 0, 1/3)", "equivalent_wavevectors": 2, "frequency_cm-1": 58, "speed_km_per_s": 6.8, "lifetime_ps": 120, "percent_of_heat": 1.7}, {"branch": 2, "at": "q = (1/11, 1/11, 1/3)", "equivalent_wavevectors": 12, "frequency_cm-1": 62, "speed_km_per_s": 6.0, "lifetime_ps": 43, "percent_of_heat": 1.7}, {"branch": 1, "at": "q = (0, 1/11, 1/3)", "equivalent_wavevectors": 6, "frequency_cm-1": 38, "speed_km_per_s": 3.9, "lifetime_ps": 150, "percent_of_heat": 1.6}], "heat_capacity_weighted_anharmonic_linewidth_percent_of_frequency": 0.66, "cubic_forces_at_classical_thermal_displacements_percent_of_harmonic": 13, "four_phonon_percent_of_heat_carrying_phonons_scattering": 2, "tunnelling_percent_of_conductivity": 1}, "ground_state": {"method": "r²SCAN", "program": "dft", "energy_above_hull_meV_per_atom": 0, "magnetic_order": "none"}, "notes_on_the_results": {"notes": ["The conductivity would be 2% higher without four-phonon scattering, and 1% lower in the relaxation-time approximation.", "Our own correction for the longest sound waves, which phono3py's mesh samples poorly, gives 9% of the conductivity.", "A separate calculation of its harmonic spectrum, by frozen waves, found no imaginary mode at its own wavevectors."]}, "run_times": {"this_property": ["Drawing of randomly displaced supercells: 1 s on 4 vCPUs (AMD EPYC).", "r²SCAN single point, 66 runs: from 19 s (24 atoms, 24 k-points) to 49 s (32 atoms, 24 k-points) on 4 vCPUs, summing to 31 min.", "r²SCAN single point, 46 runs: from 11 s to 26 s (both of those: 40 atoms, 16 k-points) on 16 vCPUs, summing to 12 min.", "r²SCAN DFPT permittivity and Born charges with their ground state (8 atoms, 196 k-points, 256-point k-mesh for the field's response in a reduced basis): 98 s on 16 vCPUs (AMD EPYC).", "phono3py and FourPhonon, phonon Boltzmann transport with three-phonon scattering and randomly sampled four-phonon processes, after a fit of force constants to given forces (8 atoms, 1,089 three-phonon q-points): 3.2 min on 16 vCPUs (AMD EPYC).", "Together these used 6.7 vCPU-hours."]}}